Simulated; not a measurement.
{"formula": "La2RhGa3", "space_group": "Cm", "property": "optical response and colour of a metal", "method": {"name": "r²SCAN", "program": "dft", "known_error": "In our tests on 21 metals, its reflectance near 633 nm missed the measured one by 4 percentage points in the median, but by 19 to 28 in copper, TiN and AuAl₂, and in an earlier test by 38 in VN."}, "notes": ["The spectrum is that of independent particles, without local fields or spin–orbit coupling. The free electrons' damping isn't calculated, but taken as 0.1 eV. The transitions between bands are smeared by 0.1 eV, and their lifetimes, which would smooth peaks and dips, are left out.", "A reflectance is a flat surface's at normal incidence, and the colour is that of its mirror reflection in daylight. They and ε are means over polarisations. The film is free-standing and has that mean ε, and the sunlight is AM1.5G. The sphere is far smaller than the wavelength, and a value for a range is a mean over photon energy.", "r²SCAN misplaces the f levels of La, so the transitions from or to them are unreliable.", "The lowest plasmon is taken as the first energy at which ε₁ rises through zero with an ε₂ under 2, or under 5 if that zero is sharp. The strongest peak of energy loss can lie far higher. Over 8 eV ε₁ often grazes zero, so the plasmon can be many eV wide, and another zero could have counted. Its energy hasn't been tested against measurement."], "values": {"unscreened_plasma_energy_of_free_electrons_eV": 3.1, "least_unscreened_plasma_energy_over_polarisations_eV": 2.28, "polarisation_of_plasmon_and_onset": "in the direction in which the crystal conducts best", "lowest_plasmon_eV": 13.09, "interband_onset_eV": null, "reflectance_percent": {"450 nm": 53, "550 nm": 54, "633 nm": 55, "650 nm": 55}, "permittivity_at_633_nm": {"ε1": -1.6, "ε2": 19}, "interband_ε2": {"0.5 eV": 77, "0.75 eV": 59, "1 eV": 39, "1.25 eV": 32, "1.5 eV": 27, "2 eV": 19, "3 eV": 13, "5 eV": 7.8}, "plasmonic_quality_−ε1/ε2_at_633_nm": 0.08, "colour_CIELAB": {"L*": 78, "a*": 1, "b*": 1, "C*": 2}, "sunlight_absorbed_by_an_opaque_piece_percent": 41, "daylight_through_a_10_nm_film_percent": 25, "width_of_hyperbolic_range_eV": 0.0, "absorption_of_a_small_sphere_in_water_um2_per_um3": {"400 to 700 nm": 16, "700 to 1350 nm": 4.9}, "mean_interband_ε2_from_800_to_2500_nm": 46}, "structure": {"cell": {"a": 11.373, "b": 4.215, "c": 7.331, "beta": 129.91}, "sites": [["La", "2a", 0, 0, 0], ["La", "2a", 0.1148, 0, 0.5959], ["Rh", "2a", 0.4074, 0, 0.6166], ["Ga", "2a", 0.3615, 0, 0.2099], ["Ga", "2a", 0.7016, 0, -0.0119], ["Ga", "2a", 0.7585, 0, 0.4078]], "relaxed_in": "r²SCAN", "starting_structure": "a calculated one from the Alexandria database"}, "ground_state": {"method": "r²SCAN", "program": "dft", "energy_above_hull_meV_per_atom": 83, "magnetic_order": "none"}, "notes_on_the_results": {"notes": ["The free electrons' plasma energy is 3.10 eV (4.0 along b, 2.8 nearly perpendicular to the bc plane and 2.3 at 3° from c). The plasmon is given for light polarised in the direction in which the crystal conducts best. With the transitions between bands, the lowest plasmon lies at 13.09 eV, where that polarisation's ε₁ rises through zero and ε₂, with the free electrons' part, is 0.53.", "Up to 8 eV, the mean ε₂ of the transitions between bands has a local peak of 80 at 0.6 eV. For light polarised in the direction in which the crystal conducts best, the ε₂ of the transitions between bands is already over 1 at 0.3 eV, the lowest energy that is looked at, so no onset is given. A clear window, in which it stays under 1 just above the plasmon, is looked for only where the plasmon lies under 5 eV.", "At 633 nm, by axis, ε is −5.2 + 19i along b, −2.6 + 18i nearly perpendicular to the bc plane and 3.0 + 20i at 7° from c. Depending on the polarisation, the reflectance runs from 52 to 59%, a contrast of 7 points.", "The absorption of a small sphere of it in water has no strong, clear peak between 0.5 and 5 eV, but rises to 68 μm² per μm³ by 5 eV. The sphere's plasmon needs ε₁ near −3.5 and a small ε₂.", "From 1.08 eV to 2.60 eV, ε₁ is negative for one polarisation and positive for another, and that is the widest of several such stretches. But to count as hyperbolic it has to be larger in size than ε₂ in both, and no such range is 0.05 eV wide. Within that stretch it comes nearest at 1.24 eV, where ε is −10 + 40i along b and 4.8 + 29i at 14° from c."]}, "run_times": {"this_property": ["r²SCAN single point with independent-particle optics (6 atoms, 450 k-points, 108 bands, k·p interpolation between the k-points): 2.1 min on 4 vCPUs (AMD EPYC)."]}}